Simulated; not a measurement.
{"formula": "K2TlMoF6", "space_group": "P2_1/c", "property": "relaxed structure and formation energy", "method": {"name": "r²SCAN+U (U = 2.7 eV on Mo)", "program": "our DFT code", "known_error": "On oxides and halides with a U in our tests, it missed measured formation enthalpies by 0.03 eV per atom and volumes by 1% on average. Its competing phases and elements may have used any of our builds. Put on one zero, their energies agreed within 0.13 meV per atom in nine of ten, but about one magnetic run in fifty ended in another state."}, "notes": ["The values with spin–orbit coupling rest on a further run, with no atom moved and the spins started along c. All the others leave it out. In our tests on six compounds, our DFT code and VASP differed by 0.01 eV per atom on average in the coupling's effect on the formation energy.", "The hull is built from a list of measured and predicted phases of these elements, in the same method. Most of those were relaxed by a learned potential and then loosely by DFT, which in a few left the potential's cell as it was.", "The energies of the metals with a U, and of O₂, F₂ and Cl₂, each have a shift that is fitted to measured formation enthalpies.", "In our tests on fluorides of Cr and Co, the method favoured the metal's higher valence by about 0.2 eV per metal atom, which bears on the energy above the hull.", "A label such as F1 counts that element's sites, in the structure's order.", "The formation energy is relative to bcc K, hcp Tl, Mo's fitted energy and F₂'s fitted energy.", "The gap in r²SCAN+U may be too narrow, but a U on Mo or W can also open a gap in a crystal that is really a metal.", "r²SCAN+U can choose the wrong magnetic order, or give one to a crystal that really has none."], "caution": "Some of these results are doubtful; see the notes after them.", "structure": {"cell": {"a": 6.229, "b": 6.63, "c": 10.669, "beta": 124.08}, "sites": [["K", "4e", 0.2218, 0.0531, 0.7402], ["Tl", "2a", 0, 0, 0], ["Mo", "2d", 0.5, 0, 0.5], ["F", "4e", 0.1847, 0.1652, 0.4583], ["F", "4e", 0.2586, 0.7493, 0.4138], ["F", "4e", 0.4102, 0.0777, 0.2878]], "relaxed_in": "r²SCAN+U (U = 2.7 eV on Mo)", "before_relaxation": {"source": "a calculated one from the Alexandria database", "space_group": "P2_1/c", "cell": {"a": 6.372, "b": 6.677, "c": 11.049, "beta": 124.51}, "sites": [["K", "4e", 0.2259, 0.0513, 0.7429], ["Tl", "2a", 0, 0, 0], ["Mo", "2d", 0.5, 0, 0.5], ["F", "4e", 0.1818, 0.169, 0.4521], ["F", "4e", 0.2615, 0.7445, 0.4185], ["F", "4e", 0.4092, 0.0697, 0.289]]}}, "values": {"formation_energy_eV_per_atom": -2.759, "energy_above_hull_meV_per_atom": 10, "band_gap_eV": 3.68, "gap_is_direct": false, "least_direct_gap_eV": 3.84, "density_g_per_cm3": 4.48, "volume_Å3_per_atom": 18.25, "magnetic_order": "ferromagnetic", "kind_of_order_is_decided_in_this_method": false, "net_moment_μB_per_formula_unit": 3.0, "formation_energy_with_spin_orbit_eV_per_atom": -2.739, "band_gap_with_spin_orbit_eV": 3.32, "dimensions_of_bonding": 3, "is_polar": false, "nearest_neighbours_Å": {"Mo–F": 2.07, "K–F": 2.62, "Tl–F": 2.65}, "neighbours": {"K": "7 F at 2.62 to 3.09 Å [1 more F at 3.52 Å]", "Tl": "6 F (2 at 2.65, 2 at 2.73 and 2 at 2.80 Å) [TlF₆ octahedron, angles 79 to 101°]", "Mo": "6 F (4 at 2.07 and 2 at 2.08 Å) [MoF₆ octahedron]", "F1": "1 Mo at 2.07 Å, 3 K (1 at 2.64, 1 at 2.98 and 1 at 3.09 Å) and 1 Tl at 2.65 Å", "F2": "1 Mo at 2.08 Å, 2 K at 2.65 and 2.80 Å and 1 Tl at 2.80 Å", "F3": "1 Mo at 2.07 Å, 2 K at 2.62 and 2.64 Å and 1 Tl at 2.73 Å"}, "shortest_distances_of_other_pairs_Å": {"K–Tl": 3.65, "K–Mo": 3.74}, "lowest_mixture_of_other_formulas": [{"formula": "K3MoF6", "space_group": "P2_1/c", "share_of_atoms": 0.667, "formation_energy_eV_per_atom": -3.003, "structure_is_from": "our own calculations"}, {"formula": "Tl2MoF5", "space_group": "C2/c", "share_of_atoms": 0.267, "formation_energy_eV_per_atom": -2.404, "structure_is_from": "Alexandria"}, {"formula": "TlF", "space_group": "Pbcm", "share_of_atoms": 0.067, "formation_energy_eV_per_atom": -1.893, "structure_is_from": "the Materials Project"}], "energy_above_that_mixture_meV_per_atom": 10}, "notes_on_the_results": {"notes": ["DFT reaches this structure both by itself and after a learned potential has taken the relaxation's first steps. No distortion of lower symmetry was looked for, except any that an order of spins or orbitals brings, so the crystal may be unstable against one.", "The lowest orders that were compared lie within 1 meV per magnetic atom of each other, so in this method the crystal would order only below about 10 K, if at all, unless other pairs of spins couple more strongly.", "Through its 6 F, Tl shares corners with 6 Mo. Through its 6 F, Mo shares corners with 6 Tl. That count leaves out K.", "Another structure of this formula, one from the Materials Project in space group Fm-3m, lies 83 meV per atom above the crystal.", "The magnetic order is undecided, since the lowest states are too close to rank with confidence.", "The gap depends on the order: in r²SCAN+U and on the same k-points, another state, with opposed spins and no net moment, has a gap that is 0.12 eV wider.", "Occupations of the d shells' natural orbitals, out of 1 for each spin, with U = 2.7 eV on Mo: Mo, majority 0.99 × 2, 0.98, 0.23 × 2 and minority 0.20 × 2, 0.09 × 3.", "The band gap is indirect, from Γ to the zone-boundary point k = (0.5, 0, 0). Both edges of the gap belong to the majority spin. The least direct gap within one spin lies at the zone-boundary point k = (0.5, 0, 0). Here k is in the reciprocal axes of the conventional cell."]}, "run_times": {"relaxation_and_ground_state": ["The learned potential PET-MAD, first guess at the structure, which DFT may not use (20 atoms): 24 s on 4 vCPUs (AMD EPYC).", "Our DFT code, r²SCAN+U single point, 7 runs (20 atoms, 24 k-points): from 28 s (light settings) to 34 s (spin-polarised, light settings) on 4 vCPUs (Intel Xeon), summing to 3.8 min.", "Our DFT code, r²SCAN+U single point, 10 runs (spin-polarised): from 12 s (20 atoms, 24 k-points, light settings) to 97 s (40 atoms, 60 k-points) on 16 vCPUs (Intel Xeon), summing to 4.9 min.", "Our DFT code, r²SCAN+U relaxation, 2 runs (20 atoms, spin-polarised): 22 s (24 k-points, 7 steps) and 35 s (18 k-points, 5 steps) on 16 vCPUs (Intel Xeon).", "Our DFT code, r²SCAN+U single point with band energies, 3 runs (20 atoms, spin-polarised): from 13 s (24 k-points, bands at 16 k-points) to 79 s (120 k-points, bands at 86 k-points) on 16 vCPUs (Intel Xeon), summing to 2.1 min.", "Our DFT code, r²SCAN+U+SOC single point with band energies, 2 runs (20 atoms, 24 k-points): 43 s (bands at 16 k-points) and 44 s (with a search for the band edges over many further k-points) on 16 vCPUs (Intel Xeon).", "Together these used 2.8 vCPU-hours."]}}